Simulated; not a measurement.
{"formula": "Cr2MoF8", "space_group": "C2/m", "property": "relaxed structure and formation energy", "method": {"name": "r²SCAN+U (U = 1 eV on Cr and 2.7 eV on Mo)", "program": "dft", "known_error": "On oxides and halides with a U in our tests, it missed measured formation enthalpies by 0.03 eV per atom and volumes by 1% on average. Its competing phases and elements may have used any of our builds. Put on one zero, their energies agreed within 0.13 meV per atom in nine of ten, but about one magnetic run in fifty ended in another state."}, "notes": ["A learned potential took the relaxation's first steps, and DFT finished it. No distortion of lower symmetry was looked for, except any that an order of spins or orbitals brings, so the crystal may be unstable against one.", "The hull is built from a list of measured and predicted phases of these elements, in the same method. Most of those were relaxed by a learned potential and then loosely by DFT, which in a few left the potential's cell as it was.", "The energies of the metals with a U, and of O₂, F₂ and Cl₂, each have a shift that is fitted to measured formation enthalpies.", "In our tests on fluorides of Cr and Co, the method favoured the metal's higher valence by about 0.2 eV per metal atom, which bears on the energy above the hull.", "The states at the Fermi level are averaged over about 0.1 eV.", "A label such as F1 counts that element's sites, in the structure's order.", "The formation energy is relative to Cr's fitted energy, Mo's fitted energy and F₂'s fitted energy.", "Our list of phases has no other structure of this formula, so none was compared.", "r²SCAN+U can choose the wrong magnetic order, or give one to a crystal that really has none."], "caution": "Some of these results are doubtful; see the notes after them.", "values": {"formation_energy_eV_per_atom": -2.799, "energy_above_hull_meV_per_atom": 96, "band_gap_eV": 0.0, "states_at_fermi_level_per_eV_per_atom": 0.09, "unenhanced_sommerfeld_coefficient_mJ_per_K2_per_mol_of_atoms": 0.22, "density_g_per_cm3": 4.2, "volume_Å3_per_atom": 12.65, "magnetic_order": "ferrimagnetic", "kind_of_order_is_decided_in_this_method": true, "net_moment_μB_per_formula_unit": 4.0, "dimensions_of_bonding": 3, "is_polar": false, "nearest_neighbours_Å": {"Cr–F": 1.91, "Mo–F": 2.05}, "neighbours": {"Cr": "6 F at 1.91 to 2.16 Å [CrF₆ octahedron, uneven bonds, angles 82 to 98°]", "Mo": "6 F (2 at 2.05 and 4 at 2.07 Å) [MoF₆ octahedron, angles 82 to 98°]", "F1": "1 Cr at 1.91 Å and 1 Mo at 2.05 Å (Cr–F–Mo 146°)", "F2": "3 Cr (1 at 1.99 and 2 at 2.16 Å)", "F3": "1 Cr at 1.93 Å and 1 Mo at 2.07 Å (Cr–F–Mo 140°)"}, "shortest_distances_of_other_pairs_Å": {"Cr–Cr": 3.09, "Cr–Mo": 3.76}, "lowest_mixture_of_other_formulas": [{"formula": "CrF3", "space_group": "R-3c", "share_of_atoms": 0.485, "formation_energy_eV_per_atom": -3.044, "structure_is_from": "the Materials Project"}, {"formula": "CrMoF6", "space_group": "R-3", "share_of_atoms": 0.485, "formation_energy_eV_per_atom": -2.925, "structure_is_from": "the Materials Project"}, {"formula": "Mo", "share_of_atoms": 0.03}], "energy_above_that_mixture_meV_per_atom": 96}, "structure": {"cell": {"a": 9.455, "b": 6.866, "c": 4.289, "beta": 91.69}, "sites": [["Cr", "4i", 0.3804, 0, 0.7473], ["Mo", "2a", 0, 0, 0], ["F", "4i", 0.1783, 0, 0.7389], ["F", "4i", 0.4091, 0, 0.2487], ["F", "8j", 0.1079, 0.2192, 0.2389]], "relaxed_in": "r²SCAN+U (U = 1 eV on Cr and 2.7 eV on Mo)", "before_relaxation": {"source": "a calculated one from the Alexandria database", "space_group": "C2/m", "cell": {"a": 9.711, "b": 6.987, "c": 4.368, "beta": 90.61}, "sites": [["Cr", "4i", 0.3801, 0, 0.7534], ["Mo", "2a", 0, 0, 0], ["F", "4i", 0.1788, 0, 0.7361], ["F", "4i", 0.4113, 0, 0.2517], ["F", "8j", 0.1076, 0.218, 0.2373]]}}, "notes_on_the_results": {"notes": ["Through its 6 F, Cr shares edges with 2 Cr, and corners with 2 Cr (Cr–F–Cr 166°) and 3 Mo. Through its 6 F, Mo shares corners with 6 Cr.", "The lowest calculated mixture of competing phases rests on the fitted energy of Mo, with which that metal's compounds are usually off by 0.1 eV for each of its atoms, and seldom by over 0.3. Alloys and other metal-rich compounds of Mo are left out in r²SCAN+U, and one of them might lower the mixture.", "Occupations of the d shells' natural orbitals, out of 1 for each spin, with U = 1 eV on Cr and 2.7 eV on Mo: Cr, majority 0.98 × 3, 0.59, 0.21 and minority 0.16, 0.10, 0.08, 0.06, 0.05; Mo, majority 0.98 × 3, 0.22 × 2 and minority 0.20, 0.19, 0.09 × 2, 0.08.", "The electrons with a U may settle in several states, and this is the lowest that a search found in this cell.", "Its Fermi level lies about 0.8 eV above a gap of about 1.2 eV, with 1 electron between them for every 11 atoms, and about 0.6 eV below a gap of about 0.7 eV, with 1 hole between them for every 11 atoms.", "The crystal comes out as a metal with its U, which suits insulators: a U favours moments, and an order of charges or orbitals that would open a gap can be missed."]}, "run_times": {"relaxation_and_ground_state": ["The learned potential PET-OMat, first guess at the structure, which DFT may not use (11 atoms): 10 s on 4 vCPUs (AMD EPYC).", "r²SCAN+U single point, 5 runs (11 atoms): from 8 s (45 k-points, spin-polarised, light settings) to 20 s (72 k-points, spin-polarised) on 4 vCPUs (AMD EPYC), summing to 69 s.", "r²SCAN+U single point, 20 runs (spin-polarised): from 7 s (11 atoms, 192 k-points, light settings) to 44 s (22 atoms, 336 k-points) on 16 vCPUs (AMD EPYC), summing to 4.7 min.", "r²SCAN+U search for the lowest filling of the orbitals, 2 runs (11 atoms, 30 k-points, spin-polarised, light settings): 11 to 17 s each on 4 vCPUs (AMD EPYC).", "r²SCAN+U relaxation, 6 runs (spin-polarised): from 24 s (11 atoms, 288 k-points, 6 steps) to 44 s (22 atoms, 336 k-points, 5 steps) on 16 vCPUs (AMD EPYC), summing to 3.5 min.", "r²SCAN+U single point with band energies, 2 runs (11 atoms, 672 k-points, spin-polarised): 17 s (bands at 53 k-points) and 31 s (bands at 418 k-points) on 16 vCPUs (AMD EPYC).", "Together these used 2.5 vCPU-hours."]}}